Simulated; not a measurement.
{"formula": "Mg8Au3Sn2", "space_group": "Cmmm", "property": "orbital make-up of the electronic states", "method": {"name": "r²SCAN, with Löwdin's projections of the states", "program": "our DFT code", "known_error": "In our tests on 61 crystals, our DFT code and VASP agreed within 0.05 eV on a centre and 1 point on a share nine times in ten, but another choice of orbitals often changes a share by 10 to 60% of itself, and typically moves a centre by 0.1 eV, or by 0.3 for an early metal's d and 0.7 for a metal's p."}, "notes": ["Our DFT code projects the states on free atoms' orbitals, made orthogonal by Löwdin's method, and our own script averages over energy, so counts and shares are approximate.", "A shell's centre is the mean energy of the middle 80% of its filled states, over all its element's atoms, and its marks are the means around their 10% and 90% points. Its count includes its share of the bonds, so a formally empty shell has one too.", "Energies are from the Fermi level, and states are counted down to −12 eV, or −17 for Sn 5s and Sn 5p. A shell may have gaps between its marks, so its centre is a mean and needn't be a level. Weight in a distant band can pull a mark far out, and the centre too.", "Densities of states are of both spins, and are converged to about 5%, except beside narrow peaks and in dips. Those at the Fermi level are averaged over about 0.1 eV, so beside a steep edge they take in its tail.", "These states are calculated without spin–orbit coupling, which would split Au 5d and Sn 5p."], "caution": "Some of these results are doubtful; see the notes after them.", "values": {"filled_shells": {"Au 5d": {"electrons_per_atom": 9.8, "centre_eV": -5.09, "lower_mark_eV": -5.9, "upper_mark_eV": -4.2}, "Sn 5s": {"electrons_per_atom": 1.8, "centre_eV": -7.49, "lower_mark_eV": -8.7, "upper_mark_eV": -3.3}, "Sn 5p": {"electrons_per_atom": 4.4, "centre_eV": -2.18, "lower_mark_eV": -4.5, "upper_mark_eV": -0.6}}, "states_at_the_fermi_level_per_eV_per_atom": 0.23, "mean_states_per_eV_per_atom_in_ranges_from_the_fermi_level": {"−1.5 to 0 eV": 0.38, "−0.3 to 0 eV": 0.28, "0 to 0.3 eV": 0.25, "0 to 1.5 eV": 0.26}, "shares_at_the_fermi_level_percent": {"Sn 5p": 23, "Au 5d": 2, "Sn 5s": 1, "the rest": 73}, "states_at_the_fermi_level_per_eV_per_atom_of_its_element": {"Au 5d": 0.023, "Sn 5s": 0.02, "Sn 5p": 0.34}}, "structure": {"cell": {"a": 9.21, "b": 13.65, "c": 4.606}, "sites": [["Mg", "4i", 0, 0.1131, 0], ["Mg", "4i", 0, 0.3758, 0], ["Mg", "8q", 0.2485, 0.3808, 0.5], ["Au", "2c", 0.5, 0, 0.5], ["Au", "4g", 0.2535, 0, 0], ["Sn", "4j", 0, 0.2422, 0.5]], "relaxed_in": "r²SCAN", "starting_structure": "a calculated one from the Alexandria database"}, "ground_state": {"method": "r²SCAN", "program": "our DFT code", "energy_above_hull_meV_per_atom": 61, "magnetic_order": "none"}, "notes_on_the_results": {"notes": ["Within 1.5 eV of the Fermi level the density of states, per eV and atom and averaged over about 0.1 eV, is highest (0.44) at −0.45 eV. It stays above half of that from −2.23 to +1.18 eV, which reaches beyond those 1.5 eV. Within 1.5 eV of the Fermi level it is lowest (0.21) at +1.35 eV.", "The rest of the states lies in shells that aren't named, such as most elements' outer s, or in no orbital, as between the atoms. At the Fermi level it is so large that the named shells are a poor description. Most metals' empty p shells aren't projected on, so their neighbours' counts and shares take in part of that weight."]}, "run_times": {"this_property": ["Our DFT code, r²SCAN single point with density of states (13 atoms, 200 k-points, 1,134-point k-mesh for the density of states): 23 s on 16 vCPUs (AMD EPYC)."]}}